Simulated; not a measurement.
{"formula": "Sc4Pt2In", "space_group": "P6_3/mmc", "property": "optical response and colour of a metal", "method": {"name": "r²SCAN", "program": "dft", "known_error": "In our tests on 21 metals, its reflectance near 633 nm missed the measured one by 4 percentage points in the median, but by 19 to 28 in copper, TiN and AuAl₂, and in an earlier test by 38 in VN."}, "notes": ["The spectrum is that of independent particles, without local fields or spin–orbit coupling. The free electrons' damping isn't calculated, but taken as 0.1 eV. The transitions between bands are smeared by 0.1 eV, and their lifetimes, which would smooth peaks and dips, are left out.", "A reflectance is a flat surface's at normal incidence, and the colour is that of its mirror reflection in daylight. They and ε are means over polarisations. The film is free-standing and has that mean ε, and the sunlight is AM1.5G. The sphere is far smaller than the wavelength, and a value for a range is a mean over photon energy. The dip is the lowest clear local minimum from 390 to 750 nm, and its place is only rough.", "The lowest plasmon is taken as the first energy at which ε₁ rises through zero with an ε₂ under 2, or under 5 if that zero is sharp. The strongest peak of energy loss can lie far higher. Over 8 eV ε₁ often grazes zero, so the plasmon can be many eV wide, and another zero could have counted. Its energy hasn't been tested against measurement."], "values": {"unscreened_plasma_energy_of_free_electrons_eV": 2.5, "least_unscreened_plasma_energy_over_polarisations_eV": 2.19, "polarisation_of_plasmon_and_onset": "along c", "lowest_plasmon_eV": 12.76, "interband_onset_eV": null, "reflectance_percent": {"450 nm": 36, "550 nm": 42, "633 nm": 52, "650 nm": 54}, "permittivity_at_633_nm": {"ε1": -3.6, "ε2": 11}, "dip_in_reflectance": {"wavelength_nm": 430, "reflectance_percent": 36}, "interband_ε2": {"0.5 eV": 73, "0.75 eV": 63, "1 eV": 44, "1.25 eV": 30, "1.5 eV": 19, "2 eV": 10, "3 eV": 9.3, "5 eV": 12}, "plasmonic_quality_−ε1/ε2_at_633_nm": 0.34, "colour_CIELAB": {"L*": 72, "a*": 5, "b*": 8, "C*": 9}, "sunlight_absorbed_by_an_opaque_piece_percent": 43, "daylight_through_a_10_nm_film_percent": 41, "width_of_hyperbolic_range_eV": 0.0, "absorption_of_a_small_sphere_in_water_um2_per_um3": {"400 to 700 nm": 22, "700 to 1350 nm": 6.0}, "mean_interband_ε2_from_800_to_2500_nm": 44}, "structure": {"cell": {"a": 4.776, "c": 14.316}, "sites": [["Sc", "2a", 0, 0, 0], ["Sc", "2c", "1/3", "2/3", 0.25], ["Sc", "4f", "1/3", "2/3", 0.6292], ["Pt", "4f", "1/3", "2/3", 0.0591], ["In", "2b", 0, 0, 0.25]], "relaxed_in": "r²SCAN", "starting_structure": "a calculated one from the Alexandria database"}, "ground_state": {"method": "r²SCAN", "program": "dft", "energy_above_hull_meV_per_atom": 79, "magnetic_order": "none"}, "notes_on_the_results": {"notes": ["The free electrons' plasma energy is 2.50 eV (2.2 across c and 3.0 along c). The plasmon is given for light polarised along c, where the crystal conducts best. That polarisation's ε₁ first rises through zero at 2.18 eV, but with an ε₂ of 10 that is too damped to count as a plasmon. The lowest zero that is sharp, or has little loss, is the plasmon at 12.76 eV.", "Up to 8 eV, the mean ε₂ of the transitions between bands has a local peak of 12 at 5.0 eV. For light polarised along c, the ε₂ of the transitions between bands is already over 1 at 0.3 eV, the lowest energy that is looked at, so no onset is given. A clear window, in which it stays under 1 just above the plasmon, is looked for only where the plasmon lies under 5 eV.", "At 633 nm, depending on the polarisation, it reflects 54% across c and 46% along c, a contrast of 8 points.", "The absorption of a small sphere of it in water has no strong, clear peak between 0.5 and 5 eV. The sphere's plasmon needs ε₁ near −3.5 and a small ε₂.", "From 4.98 eV to 5.28 eV, ε₁ is negative for one polarisation and positive for another, and that is the widest of several such stretches. But to count as hyperbolic it has to be larger in size than ε₂ in both, and no such range is 0.05 eV wide. Within that stretch it comes nearest at 5.04 eV, where ε is 1.4 + 10i across c and −1.9 + 14i along c."]}, "run_times": {"this_property": ["r²SCAN single point with independent-particle optics (14 atoms, 243 k-points, 235 bands, k·p interpolation between the k-points): 3.0 min on 4 vCPUs (Intel Xeon)."]}}